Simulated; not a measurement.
{"formula": "CoO", "space_group": "R-3m", "property": "Bader charges", "method": {"name": "r²SCAN+U (U = 2.3 eV on Co), with Bader's analysis of the density", "program": "our DFT code", "known_error": "In our tests on over 100 crystals, our DFT code's and VASP's mean charges of an element differed by 0.01 e in the median, and by about 0.3 e at most, in perchlorates, where our DFT code's match a calculation with all the electrons."}, "notes": ["A Bader charge is not an oxidation state: in a salt it's usually smaller, and in an alloy it also counts how the atoms share the space.", "Our own script averages the atoms' charges, and gives any maximum of the density on a bond between two like atoms of a non-metal or metalloid to those atoms.", "The remaining notes are on the crystal's structure and ground state.", "In our tests on oxides, the gap in r²SCAN with a U missed measured ones by 0.5 eV on average, and was about as often too wide as too narrow.", "r²SCAN+U can choose the wrong magnetic order, or give one to a crystal that really has none.", "With a U, an order of the d orbitals can distort a crystal far more than it really does."], "caution": "The crystal's structure or ground state is in some doubt; see the notes after the results.", "structure": {"cell": {"a": 3.025, "c": 7.321}, "sites": [["Co", "3a", 0, 0, 0], ["O", "3b", 0, 0, 0.5]], "relaxed_in": "r²SCAN+U (U = 2.3 eV on Co)", "starting_structure": "a measured one from the Crystallography Open Database"}, "values": {"mean_charges_e": {"Co": 1.36, "O": -1.36}, "mean_basin_volumes_Å3": {"Co": 8.7, "O": 10.6}}, "ground_state": {"method": "r²SCAN+U", "program": "our DFT code", "energy_above_hull_meV_per_atom": 0, "magnetic_order": "antiferromagnetic"}, "notes_on_the_results": {"notes": ["The remaining notes are on the crystal's structure and ground state.", "The crystal's structure is within 0.1 Å of space group Fm-3m.", "The crystal's relaxation began in space group Fm-3m with 2 atoms in the primitive cell, and didn't keep that symmetry.", "The lowest calculated mixture of competing phases rests on the fitted energy of Co, with which that metal's compounds are usually off by 0.1 eV for each of its atoms, and seldom by over 0.3. Alloys and other metal-rich compounds of Co are left out in r²SCAN+U, and one of them might lower the mixture."]}, "run_times": {"this_property": ["Our DFT code, r²SCAN+U single point with Bader charges (4 atoms, 864 k-points, spin-polarised): 10 s on 4 vCPUs (AMD EPYC)."]}}